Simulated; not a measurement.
{"material": "monolayer Sb₂Te₃ on Mo(100)", "family": "contacts to monolayer semiconductors", "design": {"channel": "Sb2Te3", "contact": "Mo", "face": "(100)"}, "system": "monolayer Sb₂Te₃ on Mo(100)", "channel": "Sb₂Te₃", "contact": "Mo", "contact_structure": "bcc", "contact_face": "(100)", "method": "One unstrained sheet on a slab of the contact, relaxed in r²SCAN+rVV10 by our DFT code, with 0.1 eV of Gaussian smearing, from a structure that the learned potential PET-MAD had chosen and relaxed. The free sheet's HSE06 band edges, with spin–orbit shifts from r²SCAN in VASP, are placed by the electrostatic potential at the sheet's innermost atoms. The values are the cells' weighted mean.", "check_against_measurements": {"summary": "Against published spectra of 18 monolayers on clean conductors (such as those of Bruix et al.), hole barriers were 0.20 eV off (root mean square, and 0.64 at worst), and the change from one channel to another 0.13 eV off, while three monolayer transistors' electron barriers (Xing et al. and Liu et al.) were 0.16 to 0.63 eV under the calculated ones. The change from one contact to another is much less sure: in those spectra it was 0.23 eV off, no better than predicting no change (0.20), and in devices, mostly of thicker flakes that were calculated as one sheet, it was 0.34 eV off against 0.42, a gain that rests on one laboratory's series, with only 5 of 14 large calculated changes measured at half their size or more. One more measured contact gave no result, as its relaxation didn't settle. A later comparison, with one spectrum each of MoSSe, WSSe, PtTe₂, phosphorene, arsenene and PbI₂ (such as that of Sakano et al.), was worse: their hole barriers were 0.38 eV off (0.73 for phosphorene), and a change of channel 0.41 eV, against 0.73 for predicting none. Beyond those, only the dichalcogenides of Mo and W, PtSe₂, InSe and GaSe were compared. The other properties, the metallic compounds and most of the other contacts weren't.", "properties": {"electron barrier": {"bar": "missed, with an error of 0.23 eV in a change of contact in spectra, against 0.20 for predicting no change, though it met the bar in devices and, over all the spectra, for a change of channel", "least_change_taken_as_resolved": "0.45 eV"}, "hole barrier": {"bar": "missed, with an error of 0.23 eV in a change of contact in spectra, against 0.20 for predicting no change, though it met the bar in devices and, over all the spectra, for a change of channel", "least_change_taken_as_resolved": "0.45 eV"}}, "failed": {"a barrier's change between two contacts, against spectra": "an error in a change of 0.23 eV, against a bar of 0.40 and 0.20 for predicting no change, though it beat that against devices"}}, "limits": "This is an ideal, clean and static contact to an undoped sheet, unlike a metal that is evaporated straight onto one. The free sheet's edges are moved rigidly, which leaves out the contact's screening of the gap and the mixing of their states. Barriers read from transistors can be far lower. Only pure Fe, Co and Ni have spin, and no charge density wave is looked for, though a contact's free top layer can relax into one. The sheet can shift one thin slab's work function by up to about 0.3 eV.", "caution": "Some of these results are doubtful; see the notes after them.", "definitions": "The electron barrier is the sheet's conduction edge less the Fermi level, and the hole barrier the Fermi level less its valence edge. The spacing is between the two facing planes of atoms. The work of separation parts the two without letting either relax.", "free_sheet": {"structure": "quintuple layer", "lattice_A": [4.263, 4.263], "ionisation_energy_eV": 5.16, "electron_affinity_eV": 4.426}, "values": {"electron_barrier_eV": -0.22, "hole_barrier_eV": 0.954, "work_function_of_slab_underside_eV": 3.958, "vacuum_level_change_on_adding_sheet_eV": 0.453, "rigid_work_of_separation_J_per_m2": 3.96, "spacing_between_outer_planes_A": 1.878}, "cells": [{"contact_thickness": "6 planes", "contact_strains": [-0.0034, -0.041], "area_A2": 47.22, "weight": 0.5, "values": {"electron_barrier_eV": -0.17, "hole_barrier_eV": 0.904, "work_function_of_slab_underside_eV": 3.923, "vacuum_level_change_on_adding_sheet_eV": 0.547, "rigid_work_of_separation_J_per_m2": 3.986, "spacing_between_outer_planes_A": 1.874}, "largest_force_eV_per_A": 0.033, "structure_from_learned_potential": {"cell_A": [[4.263, 0.0, 0.0], [-2.132, 11.076, 0.0], [0.0, 0.0, 31.767]], "symbols": ["Sb", "Sb", "Te", "Te", "Te", "Sb", "Sb", "Te", "Te", "Te", "Sb", "Sb", "Te", "Te", "Te", "Mo", "Mo", "Mo", "Mo", "Mo", "Mo", "Mo", "Mo", "Mo", "Mo", "Mo", "Mo", "Mo", "Mo", "Mo", "Mo", "Mo", "Mo", "Mo", "Mo", "Mo", "Mo", "Mo", "Mo", "Mo", "Mo", "Mo", "Mo", "Mo", "Mo"], "positions_A": [[2.092, 1.717, 19.485], [2.076, 3.985, 23.178], [4.225, 3.135, 20.857], [2.064, 1.662, 24.767], [2.132, 4.713, 16.743], [4.216, 7.358, 17.07], [4.23, 7.773, 22.766], [6.358, 6.546, 20.83], [4.218, 5.426, 24.639], [4.266, 10.548, 16.731], [2.091, 8.526, 18.833], [2.076, 11.427, 22.956], [4.196, 10.301, 20.979], [2.091, 9.066, 24.577], [2.131, 13.215, 16.688], [2.131, 2.315, 14.895], [0.002, 0.072, 14.874], [2.138, 6.63, 14.825], [0.0, 4.351, 14.911], [-0.0, 8.825, 14.739], [2.131, 0.023, 13.311], [2.132, 8.862, 13.297], [2.13, 4.432, 13.31], [-0.002, 2.222, 13.314], [0.0, 6.621, 13.317], [0.0, 8.861, 11.677], [2.132, 6.646, 11.677], [2.132, 2.215, 11.677], [2.132, 11.076, 11.677], [0.0, 4.431, 11.677], [0.0, 6.646, 10.122], [2.132, 4.431, 10.122], [0.0, 11.076, 10.122], [2.132, 8.861, 10.122], [0.0, 2.215, 10.122], [0.0, 4.431, 8.416], [2.132, 2.215, 8.416], [0.0, 8.861, 8.416], [2.132, 6.646, 8.416], [0.0, 0.0, 8.416], [0.0, 2.215, 7.0], [0.0, 11.076, 7.0], [0.0, 6.646, 7.0], [2.132, 4.431, 7.0], [2.132, 8.861, 7.0]]}, "structure_after_dft": {"cell_A": [[4.263, 0.0, 0.0], [-2.132, 11.076, 0.0], [0.0, 0.0, 31.767]], "symbols": ["Sb", "Sb", "Te", "Te", "Te", "Sb", "Sb", "Te", "Te", "Te", "Sb", "Sb", "Te", "Te", "Te", "Mo", "Mo", "Mo", "Mo", "Mo", "Mo", "Mo", "Mo", "Mo", "Mo", "Mo", "Mo", "Mo", "Mo", "Mo", "Mo", "Mo", "Mo", "Mo", "Mo", "Mo", "Mo", "Mo", "Mo", "Mo", "Mo", "Mo", "Mo", "Mo", "Mo"], "positions_A": [[2.132, 2.091, 19.409], [2.13, 4.182, 23.342], [4.257, 3.391, 20.782], [2.126, 1.692, 24.641], [2.129, 4.7, 16.702], [4.26, 7.38, 17.072], [4.247, 7.933, 22.587], [6.381, 6.637, 20.762], [4.249, 5.424, 24.812], [4.262, 10.586, 16.69], [2.13, 8.643, 18.82], [2.124, 11.553, 22.778], [4.257, 10.348, 20.866], [2.117, 9.214, 24.382], [2.13, 13.214, 16.693], [2.131, 2.282, 14.871], [0.0, 0.084, 14.843], [2.132, 6.643, 14.804], [-0.0, 4.299, 14.861], [-0.0, 8.834, 14.725], [2.131, 0.017, 13.306], [2.132, 8.863, 13.298], [2.132, 4.441, 13.33], [0.0, 2.22, 13.317], [-0.0, 6.63, 13.32], [0.0, 8.861, 11.673], [2.132, 6.646, 11.673], [2.132, 2.215, 11.673], [2.132, 11.076, 11.673], [0.0, 4.431, 11.673], [0.0, 6.646, 10.145], [2.132, 4.431, 10.145], [0.0, 11.076, 10.145], [2.132, 8.861, 10.145], [0.0, 2.215, 10.145], [0.0, 4.431, 8.479], [2.132, 2.215, 8.479], [0.0, 8.861, 8.479], [2.132, 6.646, 8.479], [0.0, 0.0, 8.479], [0.0, 2.215, 7.06], [0.0, 11.076, 7.06], [0.0, 6.646, 7.06], [2.132, 4.431, 7.06], [2.132, 8.861, 7.06]]}}, {"contact_thickness": "7 planes", "contact_strains": [-0.0034, -0.041], "area_A2": 47.22, "weight": 0.5, "values": {"electron_barrier_eV": -0.27, "hole_barrier_eV": 1.004, "work_function_of_slab_underside_eV": 3.992, "vacuum_level_change_on_adding_sheet_eV": 0.36, "rigid_work_of_separation_J_per_m2": 3.935, "spacing_between_outer_planes_A": 1.882}, "largest_force_eV_per_A": 0.04, "structure_from_learned_potential": {"cell_A": [[4.263, 0.0, 0.0], [-2.132, 11.076, 0.0], [0.0, 0.0, 33.378]], "symbols": ["Sb", "Sb", "Te", "Te", "Te", "Sb", "Sb", "Te", "Te", "Te", "Sb", "Sb", "Te", "Te", "Te", "Mo", "Mo", "Mo", "Mo", "Mo", "Mo", "Mo", "Mo", "Mo", "Mo", "Mo", "Mo", "Mo", "Mo", "Mo", "Mo", "Mo", "Mo", "Mo", "Mo", "Mo", "Mo", "Mo", "Mo", "Mo", "Mo", "Mo", "Mo", "Mo", "Mo", "Mo", "Mo", "Mo", "Mo", "Mo"], "positions_A": [[2.1, -0.358, 20.45], [2.103, 2.537, 24.567], [4.217, 1.411, 22.585], [2.122, 0.176, 26.188], [2.131, 4.346, 18.313], [4.243, 3.914, 21.105], [4.225, 6.181, 24.802], [6.376, 5.322, 22.488], [4.214, 3.848, 26.378], [4.262, 6.917, 18.367], [2.095, 9.56, 18.671], [2.133, 9.963, 24.376], [4.258, 8.734, 22.44], [2.108, 7.624, 26.261], [2.134, 12.756, 18.347], [2.134, 2.289, 16.496], [0.001, -0.041, 16.355], [2.131, 6.566, 16.543], [0.0, 4.545, 16.527], [0.004, 8.844, 16.454], [2.133, 0.001, 14.904], [2.132, 8.835, 14.924], [2.131, 4.44, 14.923], [0.001, 2.241, 14.918], [-0.001, 6.649, 14.918], [0.0, 8.861, 13.31], [2.132, 6.646, 13.31], [2.132, 2.215, 13.31], [2.132, 11.076, 13.31], [0.0, 4.431, 13.31], [0.0, 6.646, 11.709], [2.132, 4.431, 11.709], [0.0, 11.076, 11.709], [2.132, 8.861, 11.709], [0.0, 2.215, 11.709], [0.0, 4.431, 10.111], [2.132, 2.215, 10.111], [0.0, 8.861, 10.111], [2.132, 6.646, 10.111], [0.0, 0.0, 10.111], [0.0, 2.215, 8.426], [0.0, 11.076, 8.426], [0.0, 6.646, 8.426], [2.132, 4.431, 8.426], [2.132, 8.861, 8.426], [2.132, 11.076, 7.0], [0.0, 8.861, 7.0], [0.0, 4.431, 7.0], [2.132, 2.215, 7.0], [2.132, 6.646, 7.0]]}, "structure_after_dft": {"cell_A": [[4.263, 0.0, 0.0], [-2.132, 11.076, 0.0], [0.0, 0.0, 33.378]], "symbols": ["Sb", "Sb", "Te", "Te", "Te", "Sb", "Sb", "Te", "Te", "Te", "Sb", "Sb", "Te", "Te", "Te", "Mo", "Mo", "Mo", "Mo", "Mo", "Mo", "Mo", "Mo", "Mo", "Mo", "Mo", "Mo", "Mo", "Mo", "Mo", "Mo", "Mo", "Mo", "Mo", "Mo", "Mo", "Mo", "Mo", "Mo", "Mo", "Mo", "Mo", "Mo", "Mo", "Mo", "Mo", "Mo", "Mo", "Mo", "Mo"], "positions_A": [[2.114, -0.24, 20.459], [2.109, 2.642, 24.434], [4.235, 1.505, 22.51], [2.108, 0.278, 26.053], [2.13, 4.33, 18.353], [4.243, 4.126, 21.021], [4.239, 6.34, 24.821], [6.378, 5.463, 22.426], [4.235, 3.942, 26.273], [4.264, 6.928, 18.37], [2.11, 9.583, 18.726], [2.111, 10.075, 24.257], [4.242, 8.803, 22.404], [2.111, 7.71, 26.254], [2.132, 12.762, 18.318], [2.131, 2.302, 16.481], [-0.002, -0.072, 16.358], [2.131, 6.466, 16.525], [-0.002, 4.549, 16.528], [0.001, 8.854, 16.433], [2.132, -0.001, 14.898], [2.132, 8.831, 14.906], [2.131, 4.432, 14.896], [-0.001, 2.233, 14.904], [-0.0, 6.647, 14.903], [0.0, 8.861, 13.312], [2.132, 6.646, 13.312], [2.132, 2.215, 13.312], [2.132, 11.076, 13.312], [0.0, 4.431, 13.312], [0.0, 6.646, 11.731], [2.132, 4.431, 11.731], [0.0, 11.076, 11.731], [2.132, 8.861, 11.731], [0.0, 2.215, 11.731], [0.0, 4.431, 10.119], [2.132, 2.215, 10.119], [0.0, 8.861, 10.119], [2.132, 6.646, 10.119], [0.0, 0.0, 10.119], [0.0, 2.215, 8.494], [0.0, 11.076, 8.494], [0.0, 6.646, 8.494], [2.132, 4.431, 8.494], [2.132, 8.861, 8.494], [2.132, 11.076, 7.056], [0.0, 8.861, 7.056], [0.0, 4.431, 7.056], [2.132, 2.215, 7.056], [2.132, 6.646, 7.056]]}}], "notes_on_the_results": {"notes": ["in the slab's own method the sheet's conduction edge lies at +0.01 eV from the Fermi level, so with 0.1 eV of smearing electrons enter that band and hold the Fermi level there; the electron barrier uses HSE06's edge with its spin–orbit shift, which lies at −0.23 eV from that one", "a negative electron barrier means that there is none, and its size is overstated, by up to 0.23 eV, since in the slab's own method, which has no spin–orbit coupling, that band begins to fill so much later", "a bond in the sheet has changed by over 10%, so the barriers only say where the free sheet's edges would lie"]}, "run_times": ["starting structure from the learned potential PET-MAD, 2 runs (45 to 50 atoms): 63 to 74 s each on 16 vCPUs (Intel Xeon).", "r²SCAN+rVV10 relaxation in our DFT code, 2 runs (45 to 50 atoms): 956 to 1,254 s each on 16 vCPUs (Intel Xeon).", "r²SCAN+rVV10 single point in our DFT code, 2 runs (45 to 50 atoms): 173 to 252 s each on 16 vCPUs (AMD EPYC).", "r²SCAN+rVV10 single points on the whole and its two parts in our DFT code, 2 runs (45 to 50 atoms): 198 to 292 s each on 16 vCPUs (AMD EPYC)."]}